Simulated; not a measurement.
{"formula": "C2H8I6N4S2", "space_group": "C2/c", "property": "orbital make-up of the electronic states", "method": {"name": "r²SCAN+rVV10, with Löwdin's projections of the states", "program": "our DFT code", "known_error": "In our tests on 61 crystals, our DFT code and VASP agreed within 0.05 eV on a centre and 1 point on a share nine times in ten, but another choice of orbitals often changes a share by 10 to 60% of itself, and typically moves a centre by 0.1 eV, or by 0.3 for an early metal's d and 0.7 for a metal's p."}, "notes": ["Our DFT code projects the states on free atoms' orbitals, made orthogonal by Löwdin's method, and our own script averages over energy, so counts and shares are approximate.", "A shell's centre is the mean energy of the middle 80% of its filled states, over all its element's atoms, and its marks are the means around their 10% and 90% points. Its count includes its share of the bonds, so a formally empty shell has one too.", "Energies are from the valence-band top, and states are counted down to −12 eV. A shell may have gaps between its marks, so its centre is a mean and needn't be a level. Weight in a distant band can pull a mark far out, and the centre too.", "The shares of the highest filled and the lowest empty state are means over any states that are degenerate with them. Those within 0.3 eV can differ, since a flatter band nearby can outweigh that state.", "The rest of the states lies in shells that aren't named, such as most elements' outer s, or in no orbital, as between the atoms.", "These states are calculated without spin–orbit coupling, which would split I 5p.", "The remaining notes are on the crystal's structure and ground state.", "In a crystal of molecules, the gap in r²SCAN+rVV10 was typically 35 to 45% narrower than by G₀W₀ in our tests.", "With spin–orbit coupling a gap in r²SCAN+rVV10 is usually too narrow, so it needn't be nearer the real one than the gap without."], "caution": "Some of these results are doubtful; see the notes after them.", "values": {"filled_shells": {"C 2p": {"electrons_per_atom": 1.9, "centre_eV": -6.78, "lower_mark_eV": -10.1, "upper_mark_eV": -4.9}, "H 1s": {"electrons_per_atom": 0.5, "centre_eV": -8.64, "lower_mark_eV": -11.1, "upper_mark_eV": -5.6}, "N 2p": {"electrons_per_atom": 4.0, "centre_eV": -6.53, "lower_mark_eV": -10.4, "upper_mark_eV": -1.8}, "S 3p": {"electrons_per_atom": 4.0, "centre_eV": -2.79, "lower_mark_eV": -5.9, "upper_mark_eV": -0.6}, "I 5p": {"electrons_per_atom": 5.1, "centre_eV": -1.68, "lower_mark_eV": -4.0, "upper_mark_eV": -0.4}}, "shares_within_0.3_eV_of_the_valence_band_top_percent": {"I 5p": 87, "S 3p": 9, "N 2p": 2, "the rest": 2}, "shares_within_0.3_eV_of_the_conduction_band_bottom_percent": {"I 5p": 81, "S 3p": 11, "H 1s": 1, "the rest": 6}, "shares_of_the_highest_filled_state_percent": {"I 5p": 89, "S 3p": 6, "N 2p": 3, "the rest": 1}, "shares_of_the_lowest_empty_state_percent": {"I 5p": 62, "S 3p": 25, "H 1s": 2, "C 2p": 1, "N 2p": 1, "the rest": 9}}, "structure": {"cell": {"a": 14.042, "b": 9.379, "c": 13.654, "beta": 106.71}, "sites": [["C", "8f", 0.1325, 0.231, 0.3421], ["H", "8f", 0.1296, 0.447, 0.3303], ["H", "8f", 0.1279, 0.3819, 0.4489], ["H", "8f", 0.1318, 0.0201, 0.3779], ["H", "8f", 0.1314, 0.1366, 0.4762], ["N", "8f", 0.1337, 0.3628, 0.3775], ["N", "8f", 0.1356, 0.1214, 0.4041], ["S", "8f", 0.1301, 0.2158, 0.2152], ["I", "8f", 0.0912, 0.3688, 0.633], ["I", "8f", 0.1186, 0.052, 0.6813], ["I", "8f", 0.1485, 0.2802, 0.9595]], "relaxed_in": "r²SCAN+rVV10", "starting_structure": "a measured one from the Crystallography Open Database"}, "ground_state": {"method": "r²SCAN+rVV10", "program": "our DFT code", "energy_above_hull_meV_per_atom": 70, "magnetic_order": "none"}, "notes_on_the_results": {"notes": ["What a shell has below the lowest energy that is counted, as in the 2s bands of N, O and F, is left out, so its count can be short. That limit may run through a band here, so the marks and centres of C 2p, H 1s and N 2p may depend on it.", "The remaining notes are on the crystal's structure and ground state.", "The ground state's band edges weren't searched for again with spin–orbit coupling, so its gap with that may be too wide."]}, "run_times": {"this_property": ["Our DFT code, r²SCAN+rVV10 single point with density of states (44 atoms, 48 k-points, 320-point k-mesh for the density of states): 3.8 min on 16 vCPUs (Intel Xeon)."]}}